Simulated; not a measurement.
{"step": "Si3H8* → SiH3SiH2SiH2* + H*", "covered_by": "iPr-dad*, 1 in the cell, or 0.6 a nm²", "abbreviations": {"iPr-dad": "1,4-diisopropyl-1,4-diazabutadiene, C8H16N2"}, "face": "CoSi(100)", "about": "Part of a network of reactions for the thermal atomic layer deposition of CoSi on itself. The slab was cut from the crystal at rev-vdW-DF2's lattice (a = 4.419 Å), and is 7.5 Å thick, with its lowest 50% of atoms held and Co and Si outermost. In rev-vdW-DF2 it had the lowest surface energy, by only 1 to 3%, of 29 endings of 6 low-index faces that aren't polar, each in its smallest cell, at chemical potentials midway between those of the film's equilibria with its two neighbouring solids. In rev-vdW-DF2's tests of this slab with Cl, CO and an adatom, a finer k-mesh than the energies' moved an energy of adsorption by up to 0.008 eV (0.5%), a wider cell (where the site was the same) by 0.005 eV (0.3%), and more held layers by 0.01 eV (0.7%), where the percentages are of those energies' mean size. The clean slab has no moment in rev-vdW-DF2, but r²SCAN+rVV10 has a magnetic state that is 20 meV an atom lower, which isn't used.", "method": "Plane-wave PAW DFT in our DFT code. rev-vdW-DF2 made the structures and vibrations, from starts that learned potentials proposed, and r²SCAN+rVV10, optB88-vdW and RPBE are single points on those structures. optB88-vdW is close kin to rev-vdW-DF2, so their agreement shows little. RPBE has no dispersion, so it binds large fragments too weakly, to the slab and to each other. A star marks what is adsorbed. Energies are electronic, with no zero-point energy unless they say so. PET-MAD ran with D3 dispersion. The slab is Co64Si64, with its lowest 64 atoms held, in a cell of 1.56 nm² by 25 Å, with a dipole correction. Its k-mesh is 2×2 shifted for structures and 2×2 shifted for energies, which are extrapolated from a Gaussian smearing of 0.2 eV. Each energy had a search for lower electronic states. rev-vdW-DF2's also tested for a magnet, and the other methods have spin only where it found one. In a bond or a structure the slab's atoms are marked (s) and the layer's (l), and z is from the slab's highest atom under the layer alone. Atoms count as bonded within 1.22 times the sum of their covalent radii plus 0.1 Å, and hollows of different stacking aren't told apart. Wavenumbers are with the slab held still, so by the reduced mass the stretch of a bond to one of its atoms is too low, by up to about half where that atom is much the lighter. The layer is held still too, so the stretch of a heavy atom's bond to one of its light atoms can be several times too low. The layer's copies are spectators, and whatever the equation names is added to them. Every structure has that same count, which stay whole on the slab but are arranged anew, and its energy is taken against the layer alone, as its own search arranged it, which needn't be the lowest way. What is added can squeeze the spectators into the rest of a small cell, which can cost more than on a wide face at this coverage. Only a metal atom that is added, bare or in a complex, may bond to spectators, and not if one of its ligands is their like. Any other bond to one counts as another species, and so as another step. Whether such a layer would form, or last at a process's temperature, isn't tested here. Each reactant and product is at its lowest found, in a cell of its own with the whole layer. But Si3H8* was sought by landing the free molecule, so a lower form may lie behind a barrier. A path may pass through such a form, and the values still count from the given one.", "the_layer_alone_in_rev-vdW-DF2": {"copies_by_their_bonds": {"C to 1 Co; C to 1 Co and 1 Si; N to 1 Co and 1 Si; N to 1 Si": 1}}, "search": "The learned potential PET-MAD began 18 scans and 40 guesses with the bonds half made, tried tops in 64 further arrangements of the spectators, and refined the lowest. DFT tried 3 of its lowest paths, and a lower one may exist. Moves between sites, of the spectators too, are taken to be faster than the step.", "known_errors": ["Against 15 barriers of small molecules on Ru, Rh, Ir and NiAl, derived from measurements (three are those of functionals that match molecular beams, one of them RPBE), the mean absolute error was 0.41 eV (46% of the mean size) in rev-vdW-DF2, 0.50 (55%) in r²SCAN+rVV10, 0.35 (39%) in optB88-vdW and 0.16 (18%) in RPBE. On average rev-vdW-DF2 put the 7 from the gas 0.56 eV (77%) too low, the 5 splittings on the surface 0.29 eV (31%) too low and the 3 recombinations 0.28 eV (22%) too high. In rev-vdW-DF2, 29 differences between them of over 0.2 eV (0.87 on average) were 58% off, and 86% had the right sign. So rev-vdW-DF2 missed our pass mark (0.2 eV and 25%, with differences under 50% off and 85% right in sign). RPBE met it. Trends between faces are barely tested. No measured case had a halogen, a precursor or a large ligand, or was on Mo or a silicide.", "That check is of clean faces. Among spectators only two values were checked, water's binding among O on Ru and CO's barrier to burning among O on Rh (with 0.44 of a layer, against the measured 0.5), and the mean absolute error was 0.18 eV (20% of the mean size) in rev-vdW-DF2, 0.33 (37%) in r²SCAN+rVV10, 0.18 (21%) in optB88-vdW and 0.27 (30%) in RPBE. These are too few for a pass.", "A lower arrangement may exist. A fragment that is no step's reactant has seldom had such a start.", "Of 161 random states and tops on covered faces, a search twice as long from another seed found one lower by over 0.1 eV for 29 (18%), by 1.12 eV at most, and only a higher one for 25. It found one for 1 of the 2 that had none.", "In 14 random cases with no spin in the narrower cells, VASP's r²SCAN+rVV10 gave the saddles' heights over their two ends within 0.008 eV of this program's on average (1.0% of their mean size), and 0.04 eV at worst."], "outcome": "The top is a saddle that was converged on DFT's forces, with a negative curvature along its mode. DFT relaxations from its two sides gave the structures before and after it. Those could stop at 0.05 eV/Å, so either may be a shelf and no true minimum.", "top_above_the_reactants_eV": {"covered": {"rev-vdW-DF2": 0.37, "r²SCAN+rVV10": 0.55, "optB88-vdW": 0.26, "RPBE": 0.06, "range": "0.49 eV, 158% of their mean size (0.29 eV without RPBE)"}}, "top_above_the_free_molecule_eV": {"covered": {"rev-vdW-DF2": -3.15, "r²SCAN+rVV10": -3.51, "optB88-vdW": -2.97, "RPBE": -1.78, "range": "1.73 eV, 61% of their mean size (0.54 eV without RPBE)", "signs": "agree"}, "clean": {"rev-vdW-DF2": -3.25, "r²SCAN+rVV10": -3.67, "optB88-vdW": -2.94, "RPBE": -1.89}}, "top_above_the_products_eV": {"covered": {"rev-vdW-DF2": 0.89, "r²SCAN+rVV10": 1.16, "optB88-vdW": 0.63, "RPBE": 0.35, "range": "0.81 eV, 107% of their mean size (0.53 eV without RPBE)"}}, "reaction_energy_eV": {"covered": {"rev-vdW-DF2": -0.52, "r²SCAN+rVV10": -0.62, "optB88-vdW": -0.38, "RPBE": -0.29, "range": "0.33 eV, 73% of their mean size (0.24 eV without RPBE)", "signs": "agree"}}, "rise_of_the_top_from_the_clean_face_eV": {"rev-vdW-DF2": 0.1, "r²SCAN+rVV10": 0.16, "optB88-vdW": -0.04, "RPBE": 0.11, "range": "0.20 eV, 195% of their mean size (0.20 eV without RPBE)", "signs": "differ"}, "entrance": "PET-MAD pressed the molecule through the layer onto the slab and lifted it off in several ways, and DFT relaxed only the highest point of the lowest one or two, with the height of its centre held and springs that keep its bonds from stretching far, which can raise it. A point whose layer then moved by over 0.8 Å is passed over, so the easiest way in may be lower. It lay 6.4 Å from the slab, and at -0.12 eV against the free molecule in rev-vdW-DF2. So no clear barrier over the gas was seen, but the potential may hide one further in. The layer moved by up to 0.3 Å in that relaxation, so a point further in may lie higher.", "rates": {"about": "By transition-state theory, at kT/h over the highest in free energy of the top and the two sides, with no tunnelling, diffusion or count of equivalent paths. Where two fragments meet, a constant is per site, and is to be multiplied by both coverages. The adsorbate's atoms vibrate harmonically on a rigid slab, with imaginary modes and those under 50 cm⁻¹ raised to that, which understates the entropy of what is loosely bound. They leave out the layer's own vibrations and the entropy of its arrangements.", "°C": [200, 300, 400], "forward": {"rev-vdW-DF2_zero_point_change_to_the_top_eV": -0.08, "rev-vdW-DF2_prefactor_over_the_top_at_300_°C_per_s": "1.3e+13", "log10_rate_constant_per_s": {"rev-vdW-DF2": [10.0, 10.6, 11.0], "r²SCAN+rVV10": [8.1, 9.0, 9.7], "optB88-vdW": [11.2, 11.6, 11.9], "RPBE": [13.0, 13.1, 13.1], "range": [4.9, 4.1, 3.4], "range_without_RPBE": [3.1, 2.6, 2.2]}}, "backward": {"rev-vdW-DF2_zero_point_change_to_the_top_eV": -0.05, "rev-vdW-DF2_prefactor_over_the_top_at_300_°C_per_s": "3.2e+13", "log10_rate_constant_per_s": {"rev-vdW-DF2": [4.5, 6.1, 7.3], "r²SCAN+rVV10": [1.5, 3.7, 5.2], "optB88-vdW": [7.2, 8.3, 9.2], "RPBE": [9.9, 10.6, 11.1], "range": [8.4, 6.9, 5.9], "range_without_RPBE": [5.7, 4.6, 4.0]}}, "from_the_gas": {"about": "Of an ideal gas that is trapped at every collision, and then either leaves or takes this step, on 15 sites a nm². It assumes a free way to where the path begins, which may be a ready hole in the layer, so the real chance may be orders of magnitude lower.", "collisions_per_site_and_s_at_10_Pa": [8400.0, 7600.0, 7000.0], "log10_chance_per_collision_if_the_way_in_is_free": {"rev-vdW-DF2": [0.0, 0.0, 0.0], "r²SCAN+rVV10": [0.0, 0.0, 0.0], "optB88-vdW": [0.0, 0.0, 0.0], "RPBE": [0.0, 0.0, 0.0], "range": [0.0, 0.0, 0.0], "range_without_RPBE": [0.0, 0.0, 0.0]}}}, "in_rev-vdW-DF2": {"apart": {"Si3H8*": "Si to 1 Co; H to 1 Co (×3); Si to 1 Co and 1 Si (×2)", "H*": "H to 1 Co", "SiH3SiH2SiH2*": "Si to 2 Co and 2 Si; H to 1 Co (×3); Si to 1 Co and 1 Si (×2)"}, "along_the_path": {"before": {"eV_against_the_top_on_the_structures_mesh": -0.26, "parting_Si8–H11_Å": 1.75, "bonded": "Si to 1 Co; H to 1 Co (×3); Si to 1 Co and 1 Si (×2)"}, "top": {"eV_against_the_top_on_the_structures_mesh": 0.0, "parting_Si8–H11_Å": 2.65, "bonded": "Si to 1 Co; H to 1 Co (×3); Si to 1 Co and 1 Si (×2)"}, "after": {"eV_against_the_top_on_the_structures_mesh": -0.01, "parting_Si8–H11_Å": 2.83, "bonded": "Si to 1 Co; H to 1 Co (×2); Si to 1 Co and 1 Si (×2); H to 2 Co"}}, "at_the_top": {"bonds_to_the_slab_Å": {"Si1–Co(s)": [2.31], "H3–Co(s)": [1.52], "Si5–Co(s)": [2.29], "Si5–Si(s)": [2.41], "H7–Co(s)": [1.53], "Si8–Co(s)": [2.23], "Si8–Si(s)": [2.44], "H11–Co(s)": [1.55]}, "own_bonds_Å": {"Si1–H2": 1.51, "Si1–H3": 1.86, "Si1–H4": 1.51, "Si1–Si5": 2.4, "Si5–H6": 1.51, "Si5–H7": 1.84, "Si5–Si8": 2.82, "Si8–H9": 1.5, "Si8–H10": 1.5}, "bader_charge_e": -0.13, "bader_charges_e": {"Si1": 1.61, "Si5": 0.81, "Si8": 1.43}, "work_function_eV": {"the_layer_alone": 3.91, "with_it": 4.23}, "wavenumbers_cm-1": "354i 78 93 151 170 221 238 282 321 364 379 386 395 419 437 504 546 566 594 663 696 754 827 879 896 1656 1809 1844 2045 2053 2059 2079 2106", "moment_of_the_cell_μB": {"the_layer_alone": 0.19, "with_it": 0}, "to_the_nearest_spectators_Å": ["H7–H(l) 2.64"], "structure_Å": "Si1 0.00 0.00 2.09; H2 0.38 -1.12 3.03; H3 -1.44 -0.97 1.43; H4 -0.88 0.91 2.91; Si5 2.04 1.26 1.91; H6 2.53 1.70 3.26; H7 2.31 3.03 1.46; Si8 4.40 -0.28 1.96; H9 3.78 -1.37 2.79; H10 4.96 0.77 2.88; H11 6.73 -0.42 0.70; Co(s) -0.91 -0.60 0.06; Si(s) 3.18 0.41 -0.04; Co(s) 2.13 2.56 0.02; Co(s) 5.36 -0.60 -0.03; H(l) 1.08 5.33 1.88"}}, "notes": ["Some of the clean face's values are from a cell of another width.", "The clean face's top is no saddle."], "doubts": ["Some of these results are doubtful; see the notes after them."], "notes_on_the_results": {"doubts": ["In rev-vdW-DF2 1 of 4 starts of Si3H8* didn't stay as they were. The lowest of those became SiH3SiHSiH3* + H*, 0.06 eV above the given state, which may be short-lived.", "On PET-MAD 20 of 56 starts of Si3H8* broke up, so it may split where it reaches the slab, as most of those starts put it in a ready hole in the layer. Its state is only the lowest that stayed whole.", "In rev-vdW-DF2 1 of 4 starts of SiH3SiH2SiH2* didn't stay as they were. The lowest of those became SiH3SiHSiH2* + H*, 0.08 eV above the given state, which may be short-lived.", "The layer alone has a moment, but r²SCAN+rVV10 would make the whole slab a magnet. So that method ran without spin, and its energy includes rev-vdW-DF2's change with spin, of -0.00 eV."]}, "run_times": ["a search for a fragment's layers with the learned potential PET-MAD (284 atoms): 8,229 s on 16 vCPUs (AMD EPYC).", "anneals by molecular dynamics, and relaxations with a learned potential, and not DFT (154 atoms): 117 s on one shared H100.", "relaxations with a learned potential, and not DFT (154 atoms): 3 s on one shared H100.", "rev-vdW-DF2 relaxation of a slab in our DFT code, 5 runs (154 atoms): 309 to 691 s each on 16 vCPUs (AMD EPYC).", "rev-vdW-DF2 single point on a slab in our DFT code, with a search for lower electronic states, 4 runs (154 to 165 atoms): 78 to 3,207 s each on 16 vCPUs (AMD EPYC, Intel Xeon).", "a search for a fragment's poses with the learned potential PET-MAD (139 atoms): 1,536 s on 16 vCPUs (AMD EPYC).", "a search for a step's saddles with the learned potential PET-MAD, 2 runs (139 to 165 atoms): 1,821 to 3,454 s each on 16 vCPUs (AMD EPYC, Intel Xeon).", "a search for a fragment's poses among spectators with the learned potential PET-MAD (165 atoms): 1,836 s on 16 vCPUs (AMD EPYC).", "rev-vdW-DF2 search for a saddle and its ends in our DFT code, with the learned potential PET-MAD choosing the steps (165 atoms): 1,607 s on 16 vCPUs (Intel Xeon).", "r²SCAN+rVV10 single point on a slab in our DFT code, with a search for lower electronic states, 2 runs (154 to 165 atoms): 317 to 979 s each on 16 vCPUs (Intel Xeon).", "optB88-vdW single point on a slab in our DFT code, with a search for lower electronic states, 2 runs (154 to 165 atoms): 68 to 1,054 s each on 16 vCPUs (AMD EPYC, Intel Xeon).", "RPBE single point on a slab in our DFT code, with a search for lower electronic states, 2 runs (154 to 165 atoms): 41 to 1,480 s each on 16 vCPUs (AMD EPYC, Intel Xeon).", "rev-vdW-DF2 force constants of an adsorbate by finite differences in our DFT code, 2 runs (165 atoms): 1,041 to 2,243 s each on 16 vCPUs (Intel Xeon)."]}